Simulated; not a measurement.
{"formula": "Ba2MnN3", "space_group": "Cmce", "property": "relaxed structure and formation energy", "method": {"name": "r²SCAN", "program": "dft", "known_error": "On compounds other than oxides and halides in our tests, it missed measured formation enthalpies by 0.06 eV per atom and volumes by 1.6% on average. Its competing phases and elements may have used any of our builds. Put on one zero, their energies agreed within 0.13 meV per atom in nine of ten, but about one magnetic run in fifty ended in another state."}, "notes": ["A learned potential took the relaxation's first steps, and DFT finished it. No distortion of lower symmetry was looked for, except any that an order of spins or orbitals brings, so the crystal may be unstable against one.", "The hull is built from a list of measured and predicted phases of these elements, in the same method. Most of those were relaxed by a learned potential and then loosely by DFT, which in a few left the potential's cell as it was.", "In our tests the cohesive energies of 22 transition metals missed by 0.4 eV per atom on average, and a compound carries its elements' errors in proportion.", "A label such as Ba1 counts that element's sites, in the structure's order.", "The formation energy is relative to bcc Ba, antiferromagnetic δ-Mn (lower in r²SCAN than its usual form) and N₂ molecules.", "r²SCAN can choose the wrong magnetic order, or give one to a crystal that really has none."], "caution": "Some of these results are doubtful; see the notes after them.", "structure": {"cell": {"a": 5.773, "b": 11.524, "c": 12.835}, "sites": [["Ba", "8f", 0, 0.0592, 0.1442], ["Ba", "8f", 0, 0.141, 0.5793], ["Mn", "8f", 0, 0.2433, 0.3314], ["N", "8e", 0.25, 0.2718, 0.25], ["N", "8f", 0, 0.0963, 0.3649], ["N", "8f", 0, 0.1684, 0.9408]], "relaxed_in": "r²SCAN", "before_relaxation": {"source": "a calculated one from the Alexandria database", "space_group": "Cmce", "cell": {"a": 5.824, "b": 11.732, "c": 12.859}, "sites": [["Ba", "8f", 0, 0.0611, 0.1415], ["Ba", "8f", 0, 0.1426, 0.5816], ["Mn", "8f", 0, 0.2383, 0.3317], ["N", "8e", 0.25, 0.2616, 0.25], ["N", "8f", 0, 0.0921, 0.3673], ["N", "8f", 0, 0.1691, 0.9391]]}}, "values": {"formation_energy_eV_per_atom": -0.848, "energy_above_hull_meV_per_atom": 0, "cohesive_energy_eV_per_atom": 4.46, "band_gap_eV": 0.31, "gap_is_direct": false, "least_direct_gap_eV": 0.46, "density_g_per_cm3": 5.78, "volume_Å3_per_atom": 17.79, "magnetic_order": "antiferromagnetic", "kind_of_order_is_decided_in_this_method": true, "net_moment_μB_per_formula_unit": 0.0, "dimensions_of_bonding": 3, "is_polar": false, "nearest_neighbours_Å": {"Mn–N": 1.73, "Ba–N": 2.8}, "neighbours": {"Ba1": "7 N at 2.84 to 3.15 Å", "Ba2": "7 N at 2.80 to 2.92 Å", "Mn": "4 N (1 at 1.73, 1 at 1.75 and 2 at 1.81 Å) [MnN₄ tetrahedron, angles 106 to 112°]", "N1": "2 Mn at 1.81 Å (159° apart) and 4 Ba (2 at 2.81 and 2 at 3.15 Å)", "N2": "1 Mn at 1.75 Å and 5 Ba at 2.80 to 2.92 Å", "N3": "1 Mn at 1.73 Å and 5 Ba at 2.83 to 2.92 Å"}, "shortest_distances_of_other_pairs_Å": {"Ba–Mn": 3.2, "Ba–Ba": 3.55, "Mn–Mn": 3.56}, "lowest_mixture_of_other_formulas": [{"formula": "Ba3MnN4", "space_group": "Pbca", "share_of_atoms": 0.667, "formation_energy_eV_per_atom": -0.845, "structure_is_by_analogy": true}, {"formula": "BaMnN2", "space_group": "Cmce", "share_of_atoms": 0.333, "formation_energy_eV_per_atom": -0.817, "structure_is_from": "the Materials Project"}], "energy_above_that_mixture_meV_per_atom": -13}, "notes_on_the_results": {"notes": ["Through its 7 N, Ba1 shares faces with 3 Ba and 1 Mn, edges with 5 Ba and 2 Mn, and corners with 7 Ba and 2 Mn. Through its 7 N, Ba2 shares a face with 1 Ba, edges with 7 Ba and 4 Mn, and corners with 9 Ba and 1 Mn. Through its 4 N, Mn shares a face with 1 Ba, edges with 6 Ba, and corners with 3 Ba and 2 Mn (Mn–N–Mn 159°).", "Another structure of this formula, one built by analogy in space group Cmcm, lies 64 meV per atom above the crystal.", "The relaxed crystal is itself among the listed phases, one built by analogy with a form of Ba₂VN₃.", "The band gap is indirect, from Γ to the zone-boundary point k = (0, 1, 0). The least direct gap lies at the zone-boundary point k = (0, 1, 0). Here k is in the reciprocal axes of the conventional cell.", "Without a U, the gap in r²SCAN of a compound with moments on an open d shell can be several times too narrow."]}, "run_times": {"relaxation_and_ground_state": ["The learned potential PET-OMat, first guess at the structure, which DFT may not use (24 atoms): 11 s on 4 vCPUs (AMD EPYC).", "r²SCAN single point, 2 runs (24 atoms): 15 s (48 k-points, light settings) and 29 s (24 k-points, spin-polarised) on 4 vCPUs (AMD EPYC).", "r²SCAN single point, 20 runs (spin-polarised): from 9 s (24 atoms, 48 k-points, light settings) to 34 s (48 atoms, 54 k-points, light settings) on 16 vCPUs (AMD EPYC), summing to 6.3 min.", "r²SCAN relaxation, 2 runs (24 atoms, spin-polarised): 32 s (48 k-points, 8 steps) and 48 s (120 k-points, 7 steps) on 16 vCPUs (AMD EPYC).", "r²SCAN single point with band energies, 2 runs (24 atoms, 120 k-points, spin-polarised): 27 s (bands at 8 k-points) and 51 s (bands at 75 k-points) on 16 vCPUs (AMD EPYC).", "Together these used 2.4 vCPU-hours."]}}